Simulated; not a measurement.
{"formula": "BaSeO4", "space_group": "I4_1/a", "property": "orbital make-up of the electronic states", "method": {"name": "r²SCAN, with Löwdin's projections of the states", "program": "our DFT code", "known_error": "In our tests on 61 crystals, our DFT code and VASP agreed within 0.05 eV on a centre and 1 point on a share nine times in ten, but another choice of orbitals often changes a share by 10 to 60% of itself, and typically moves a centre by 0.1 eV, or by 0.3 for an early metal's d and 0.7 for a metal's p."}, "notes": ["Our DFT code projects the states on free atoms' orbitals, made orthogonal by Löwdin's method, and our own script averages over energy, so counts and shares are approximate.", "A shell's centre is the mean energy of the middle 80% of its filled states, over all its element's atoms, and its marks are the means around their 10% and 90% points. Its count includes its share of the bonds, so a formally empty shell has one too.", "What a shell has below the lowest energy that is counted, as in the 2s bands of N, O and F, is left out, so its count can be short.", "Energies are from the valence-band top, and states are counted down to −12 eV, or −17 for Ba 5p. A shell may have gaps between its marks, so its centre is a mean and needn't be a level. Weight in a distant band can pull a mark far out, and the centre too.", "The shares of the highest filled and the lowest empty state are means over any states that are degenerate with them. Those within 0.3 eV can differ, since a flatter band nearby can outweigh that state.", "The empty d shell of Ba is projected on for the shares, and not for the counts.", "The d shell of Ba is wide enough to take in part of the neighbours' states, so its weight in the filled states can be too high.", "These states are calculated without spin–orbit coupling, which would split Ba 5p and Se 4p.", "The remaining notes are on the crystal's structure and ground state.", "The gap in r²SCAN is typically 20 to 30% too narrow, by our tests."], "caution": "Some of these results are doubtful; see the notes after them.", "values": {"filled_shells": {"Ba 5p": {"electrons_per_atom": 5.9, "centre_eV": -9.93, "lower_mark_eV": -10.5, "upper_mark_eV": -8.3}, "Se 4p": {"electrons_per_atom": 1.4, "centre_eV": -5.0, "lower_mark_eV": -5.3, "upper_mark_eV": -3.8}, "O 2p": {"electrons_per_atom": 5.0, "centre_eV": -1.93, "lower_mark_eV": -5.7, "upper_mark_eV": -0.3}}, "shares_within_0.3_eV_of_the_valence_band_top_percent": {"O 2p": 98, "Ba 5d": 1, "the rest": 2}, "shares_within_0.3_eV_of_the_conduction_band_bottom_percent": {"O 2p": 31, "Ba 5d": 3, "the rest": 66}, "shares_of_the_highest_filled_state_percent": {"O 2p": 98, "the rest": 1}, "shares_of_the_lowest_empty_state_percent": {"O 2p": 28, "Ba 5d": 3, "the rest": 70}}, "structure": {"origin_choice": 2, "cell": {"a": 5.418, "c": 12.989}, "sites": [["Ba", "4a", 0, 0.25, 0.125], ["Se", "4b", 0, 0.25, 0.625], ["O", "16f", 0.0879, 0.0135, 0.6956]], "relaxed_in": "r²SCAN", "starting_structure": "a calculated one from the Open Quantum Materials Database"}, "ground_state": {"method": "r²SCAN", "program": "our DFT code", "energy_above_hull_meV_per_atom": 23, "magnetic_order": "none"}, "notes_on_the_results": {"notes": ["The highest energy at which Ba 5p holds most of the states is −9.77 eV, and the next band begins 0.50 eV above that.", "The rest of the states lies in shells that aren't named, such as most elements' outer s, or in no orbital, as between the atoms. At the conduction-band bottom it is so large that the named shells are a poor description. Most metals' empty p shells aren't projected on, so their neighbours' counts and shares take in part of that weight.", "The remaining notes are on the crystal's structure and ground state.", "The crystal lies 23 meV per atom above another structure of this formula, a measured one (COD 8102886) in space group Pnma."]}, "run_times": {"this_property": ["Our DFT code, r²SCAN single point with density of states, 2 runs (12 atoms, 5×5×5 k-mesh, 11×11×11 k-mesh for the density of states): 9 to 16 s each on 16 vCPUs (AMD EPYC).", "Of these, the runs added for the analysis of the shells (methods run: r²SCAN) used 4.3 vCPU-minutes.", "Of these, the runs added for the analysis of the band edges (methods run: r²SCAN) used 2.4 vCPU-minutes.", "A calculation may also rest on runs that weren't added for it."]}}